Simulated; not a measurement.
{"formula": "Li3AmAs2", "space_group": "P-3m1", "property": "relaxed structure and formation energy", "method": {"name": "r²SCAN", "program": "dft", "known_error": "On compounds of Pa to Cm in our tests, with or without rVV10, it missed over 50 measured formation enthalpies by 0.07 to 0.08 eV per atom and 147 volumes by 2.2% on average."}, "notes": ["DFT took every step of the relaxation. No distortion of lower symmetry was looked for, except any that an order of spins or orbitals brings, so the crystal may be unstable against one.", "The values with spin–orbit coupling rest on a further run, with no atom moved and the spins started along c. All the others leave it out. With Pa to Cm we haven't tested the coupling's effect on the formation energy against measurement, and it can differ much between functionals and between programs.", "The hull is built from a list of measured and predicted phases of these elements, in the same method. Most of those were relaxed by a learned potential and then loosely by DFT, which in a few left the potential's cell as it was.", "In our tests the cohesive energies of Th to Cm missed by up to 1 eV per atom.", "The density takes Am's mass number as 243.", "The states at the Fermi level are averaged over about 0.1 eV.", "A label such as Li1 counts that element's sites, in the structure's order.", "Our list of phases has no other structure of this formula, so none was compared.", "Nearly all the compounds of Am from which the hull is built are copies of like elements' compounds, so a missing competing phase is likelier than usual.", "A partly filled 5f shell has several states in r²SCAN, and a calculation can end in one that is up to 0.1 eV per atom above the lowest, with another gap and another ranking of the magnetic orders. In our tests, r²SCAN's volumes for metals with moments on americium ran from 4 to 15% too large. In our tests against measurement, r²SCAN bound trivalent americium too weakly, by about 0.8 eV for each Am atom, and tetravalent by 0.4. So it can make americium divalent where it really isn't.", "The moments on americium are the spins alone, without the orbital moment. In trivalent americium, the usual kind, the orbital moment cancels the spin, so americium may really have no moment.", "Americium has no stable isotope, so this crystal is radioactive.", "DFT can miss strong correlation in the 5f bands of americium, so the real states at the Fermi level may be quite different.", "r²SCAN can give a metal moments that are too large, or that the real one lacks, and can choose the wrong order."], "structure": {"cell": {"a": 4.285, "c": 6.864}, "sites": [["Li", "1a", 0, 0, 0], ["Li", "2d", "1/3", "2/3", 0.1454], ["Am", "1b", 0, 0, 0.5], ["As", "2d", "1/3", "2/3", 0.754]], "relaxed_in": "r²SCAN", "before_relaxation": {"source": "a guess, made by putting other elements into another crystal's structure, with its cell estimated from like compounds, by learned potentials and a fit to DFT's volumes", "space_group": "P-3m1", "cell": {"a": 4.28, "c": 6.924}, "sites": [["Li", "1a", 0, 0, 0], ["Li", "2d", "1/3", "2/3", 0.1445], ["Am", "1b", 0, 0, 0.5], ["As", "2d", "1/3", "2/3", 0.7582]]}}, "values": {"formation_energy_eV_per_atom": -1.007, "energy_above_hull_meV_per_atom": 0, "cohesive_energy_eV_per_atom": 3.13, "band_gap_eV": 0.0, "states_at_fermi_level_per_eV_per_atom": 0.52, "unenhanced_sommerfeld_coefficient_mJ_per_K2_per_mol_of_atoms": 1.22, "density_g_per_cm3": 6.29, "volume_Å3_per_atom": 18.2, "magnetic_order": "antiferromagnetic", "kind_of_order_is_decided_in_this_method": true, "net_moment_μB_per_formula_unit": 0.0, "formation_energy_with_spin_orbit_eV_per_atom": -1.027, "band_gap_with_spin_orbit_eV": 0.0, "states_at_fermi_level_with_spin_orbit_per_eV_per_atom": 0.47, "dimensions_of_bonding": 3, "is_polar": false, "nearest_neighbours_Å": {"Li–As": 2.57, "Li–Li": 2.67, "Am–As": 3.03}, "neighbours": {"Li1": "6 Li at 2.67 Å, 6 As at 3.00 Å and 2 Am at 3.43 Å", "Li2": "4 As (3 at 2.57 and 1 at 2.69 Å), 3 Li at 2.67 Å and 3 Am at 3.47 Å [LiAs₄ tetrahedron, angles 106 to 113°; 3 more Li at 3.18 Å]", "Am": "6 As at 3.03 Å and 8 Li (2 at 3.43 and 6 at 3.47 Å) [AmAs₆ octahedron]", "As": "7 Li (3 at 2.57, 1 at 2.69 and 3 at 3.00 Å) and 3 Am at 3.03 Å"}, "lowest_mixture_of_other_formulas": [{"formula": "Li3As", "space_group": "P6_3/mmc", "share_of_atoms": 0.667, "formation_energy_eV_per_atom": -0.823, "structure_is_from": "the Materials Project"}, {"formula": "AmAs", "space_group": "Fm-3m", "share_of_atoms": 0.333, "formation_energy_eV_per_atom": -1.302, "structure_is_by_analogy": true}], "energy_above_that_mixture_meV_per_atom": -24}, "notes_on_the_results": {"notes": ["Through its 6 As, Li1 shares faces with 6 Li and 2 Am, edges with 6 Li, and corners with 6 Li (Li–As–Li 130°) and 12 Am. Through its 4 As, Li2 shares faces with 3 Li, edges with 3 Li and 3 Am, and corners with 9 Li (Li–As–Li 113 to 130°) and 6 Am. Through its 6 As, Am shares faces with 2 Li, edges with 6 Li and 6 Am, and corners with 24 Li.", "The formation energy is relative to bcc Li, distorted double hcp Am (antiferromagnetic in r²SCAN, unlike the real metal) and black As (not its usual form).", "The relaxed crystal is itself among the listed phases, one built by analogy with a form of Li₃NdAs₂."]}, "run_times": {"relaxation_and_ground_state": ["r²SCAN single point, 7 runs (spin-polarised): from 16 s (6 atoms, 108 k-points) to 75 s (6 atoms, 972 k-points) on 4 vCPUs (Intel Xeon), summing to 4.3 min.", "r²SCAN single point, 5 runs (spin-polarised): from 10 s (12 atoms, 160 k-points, light settings) to 28 s (24 atoms, 96 k-points, light settings) on 16 vCPUs, summing to 1.7 min.", "r²SCAN relaxation (6 atoms, 450 k-points, spin-polarised, 4 steps): 24 s on 16 vCPUs (AMD EPYC).", "r²SCAN single point with band energies (12 atoms, 588 k-points, bands at 111 k-points, spin-polarised): 17 s on 16 vCPUs (AMD EPYC).", "r²SCAN single point with density of states (12 atoms, 144 k-points, 1,152-point k-mesh for the density of states, spin-polarised): 15 s on 16 vCPUs (AMD EPYC).", "r²SCAN+SOC single point with density of states (12 atoms, 144 k-points, 1,152-point k-mesh for the density of states): 2.1 min on 16 vCPUs (AMD EPYC).", "Together these used 93 vCPU-minutes."]}}